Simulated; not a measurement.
{"formula": "BaAgInBi2", "space_group": "I-4m2", "property": "plasma frequency and Fermi velocity", "method": {"name": "r²SCAN+rVV10", "program": "The DFT code and BoltzTraP2 26.3.1", "known_error": "In our tests on 28 metals, its plasma frequencies missed the measured ones by 13% in the median and were mostly too high, most of all in the magnets Fe and FeSn, at 1.7 and 2.6 times the measured."}, "notes": ["BoltzTraP2 interpolated the bands from 338 irreducible k-points. The sums over the Fermi surface are at 300 K, without spin–orbit coupling. The plasma frequency is Drude's, unscreened. All electrons are taken to have one mean free path λ, which isn't calculated. Correlations that make electrons heavier are left out."], "caution": "Some of these results are doubtful; see the notes after them.", "structure": {"cell": {"a": 4.62, "c": 14.67}, "sites": [["Ba", "2a", 0, 0, 0], ["Ag", "2c", 0, 0.5, 0.25], ["In", "2d", 0, 0.5, 0.75], ["Bi", "4e", 0, 0, 0.3808]], "relaxed_in": "r²SCAN+rVV10", "starting_structure": "a calculated one from the Alexandria database"}, "values": {"plasma_frequency_eV": 1.48, "rms_fermi_velocity_1e5_m_per_s": 5.69, "resistivity_times_mean_free_path_1e-16_ohm_m2": 138, "lowest_plasma_frequency_eV": 1.13, "highest_plasma_frequency_eV": 2.0, "resistivity_times_mean_free_path_along_best_axis_1e-16_ohm_m2": 84.7, "resistivity_times_mean_free_path_along_worst_axis_1e-16_ohm_m2": 200}, "ground_state": {"method": "r²SCAN+rVV10", "program": "dft", "energy_above_hull_meV_per_atom": 65, "magnetic_order": "none"}, "notes_on_the_results": {"notes": ["The plasma frequency is 1.13 eV in the ab plane and 2.00 along c, with a root mean square of 1.48. On their own k-mesh, these sums have 0.081 states per eV and atom at the Fermi level.", "The resistivity times λ is 200 × 10⁻¹⁶ Ω m² in the ab plane and 84.7 along c, with a harmonic mean of 138.", "In this method it has few carriers, whose number rests on a slight overlap of the bands, so these figures are only rough.", "The remaining notes are on the crystal's structure and ground state.", "Spin–orbit coupling takes the ground state's density of states at the Fermi level from 0.09 to 0.15 per eV per atom."]}, "run_times": {"this_property": ["r²SCAN+rVV10 single point with band energies, 2 runs (5 atoms, 288 k-points): 16 s (bands at 60 k-points) and 19 s (bands at 153 k-points) on 4 vCPUs (AMD EPYC).", "r²SCAN+rVV10 single point with band energies, 3 runs (5 atoms, 288 k-points): from 11 s (bands at 338 k-points) to 16 s (bands at 320 k-points) on 16 vCPUs (AMD EPYC), summing to 41 s.", "BoltzTraP2, band interpolation and Boltzmann transport, 3 runs (5 atoms): from 5 s (3 bands, 60 irreducible k-points) to 7 s (4 bands, 338 irreducible k-points) on 4 vCPUs (AMD EPYC), summing to 17 s.", "Together these used 14 vCPU-minutes."]}}